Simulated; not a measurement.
{"formula": "NaNO2", "space_group": "Imm2", "property": "relaxed structure and ground state", "method": {"name": "PBEsol", "program": "dft", "in_general": "The crystal is relaxed with density functional theory in a plane-wave PAW code, using PBEsol, a GGA functional, with spin. DFT starts from a learned potential's guess (PET-MAD or PET-OMat) where that lies near the starting structure, and from the starting structure too where the guess goes far. A few collinear magnetic orders are tried wherever a moment survives, and the relaxation keeps the starting symmetry unless such an order lowers it. All this is at 0 K, for perfectly ordered crystals, without zero-point energy, spin–orbit coupling, a Hubbard U or long-range dispersion forces."}, "structure": {"cell": {"a": 3.562, "b": 5.412, "c": 5.527}, "sites": [["Na", "2a", 0, 0, 0], ["N", "2a", 0, 0, 0.4619], ["O", "4d", 0, 0.1955, 0.5852]], "relaxed_in": "PBEsol", "starting_structure": "a measured one from the Crystallography Open Database", "before_relaxation": {"space_group": "Imm2", "cell": {"a": 3.502, "b": 5.379, "c": 5.521}, "sites": [["Na", "2a", 0, 0, 0], ["N", "2a", 0, 0, 0.4656], ["O", "4d", 0, 0.1965, 0.5883]]}}, "values": {"volume_Å3_per_atom": 13.32, "density_g_per_cm3": 2.15, "formation_energy_eV_per_atom": -0.948, "band_gap_eV": 2.45, "least_direct_gap_eV": 2.63, "magnetic_order": "none"}, "measured": ["Measured at 30 K: a = 3.502 Å, b = 5.379 Å and c = 5.521 Å (Gohda et al., Acta Crystallographica B, 2000; COD 2101996). The relaxed volume is 2.5% larger. In the measured cell, the relaxed fractional coordinates put every atom within 0.02 Å of its measured place."], "notes_on_the_results": {"notes": ["Relaxed NaNO₂: space group Imm2, 4 atoms in the primitive cell, 13.32 Å³ per atom, 2.15 g/cm³", "Neighbours: Na has 6 O (4 at 2.47 and 2 at 2.53 Å) and 1 N at 2.55 Å [1 more N at 2.97 Å]. N has 2 O at 1.26 Å (114° apart) and 1 Na at 2.55 Å. O has 1 N at 1.26 Å and 3 Na (2 at 2.47 and 1 at 2.53 Å). The shortest Na–Na distance is 3.56 Å.", "Formation energy: −0.948 eV per atom, from bcc Na (space group Im-3m), N₂ molecules and O₂ molecules.", "Magnetism: no moments survive from a start with parallel spins.", "Band gap (PBEsol): 2.45 eV, indirect, from the zone-boundary point k = (0.5, 0.5, 0.5) to a point near k = (0.43, 0, 0). The least direct gap is 2.63 eV, at the zone-boundary point k = (0.5, 0.5, 0.5). Here k is in the reciprocal axes of the conventional cell."]}, "run_times": {"this_calculation": ["The learned potential PET-MAD, first guess at the structure, which DFT may not use (4 atoms): 13 s on 4 vCPUs (Intel Xeon).", "PBEsol single point, 2 runs (4 atoms): 2 s (768 k-points) and 3 s (180 k-points, spin-polarised) on 4 vCPUs (AMD EPYC).", "PBEsol relaxation (4 atoms, 180 k-points, 6 steps): 4 s on 4 vCPUs (AMD EPYC).", "PBEsol single point with band energies, 3 runs (4 atoms, 180 k-points): from 1 s (bands at 21 k-points) to 2 s (bands at 15 k-points) on 4 vCPUs, summing to 5 s.", "Together these used 1.8 vCPU-minutes."]}}